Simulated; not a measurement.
{"step": "CHOH* → HCO* + H*", "face": "Ir(211)", "about": "Part of a network of reactions for the thermal atomic layer deposition of Ir on itself. The slab was cut from the crystal at rev-vdW-DF2's lattice (a = 3.859 Å), and is 8.5 Å thick, with its lowest 50% of atoms held. It has (111) terraces three atoms wide, between (100) steps. In rev-vdW-DF2's tests of this slab with Cl, CO and an adatom, a finer k-mesh than the energies' moved an energy of adsorption by up to 0.008 eV (0.4%), a wider cell (where the site was the same) by 0.009 eV (0.5%), and more held layers by 0.02 eV (1.2%), where the percentages are of those energies' mean size.", "method": "Plane-wave PAW DFT in our DFT code. rev-vdW-DF2 made the structures and vibrations, from starts that learned potentials proposed, and r²SCAN+rVV10, optB88-vdW and RPBE are single points on those structures. optB88-vdW is close kin to rev-vdW-DF2, so their agreement shows little, and RPBE has no dispersion, so it binds large fragments too weakly. A star marks what is adsorbed. Each fragment is alone in its cell on a clean face, where a film that grows is crowded and rough. Energies are electronic, with no zero-point energy unless they say so. The slab is Ir72, with its lowest 36 atoms held, in a cell of 1.09 nm² by 25 Å, with a dipole correction. Its k-mesh is 2×2 shifted for structures and 3×3 shifted for energies, which are extrapolated from a Gaussian smearing of 0.2 eV. Each energy had a search for lower electronic states. rev-vdW-DF2's also tested for a magnet, and the other methods have spin only where it found one. Wavenumbers are with the slab held still, so by the reduced mass the stretch of a bond to one of its atoms is too low, by up to about half where that atom is much the lighter. Reactants and products are each at their lowest found, and apart, from runs that aren't among those timed here. Atoms count as bonded within 1.22 times the sum of their covalent radii plus 0.1 Å, and hollows of different stacking aren't told apart.", "search": "The learned potential PET-MAD began 18 scans and 40 guesses with the bonds half made, and refined the lowest, which it also tried at 24 other places. Another learned potential climbed from 32 copies of the lowest tops. DFT tried 4 of the lowest paths, and a lower one may exist. Moves between sites and conformers are taken to be faster than the step. One calculator jumped between all these structures, which is the likely cause of any warning on its trajectory's energy.", "known_errors": ["Against 15 barriers of small molecules on Ru, Rh, Ir and NiAl, derived from measurements (three are those of functionals that match molecular beams, one of them RPBE), the mean absolute error was 0.41 eV (46% of the mean size) in rev-vdW-DF2, 0.50 (55%) in r²SCAN+rVV10, 0.35 (39%) in optB88-vdW and 0.16 (18%) in RPBE. On average rev-vdW-DF2 put the 7 from the gas 0.56 eV (77%) too low, the 5 splittings on the surface 0.29 eV (31%) too low and the 3 recombinations 0.28 eV (22%) too high. In rev-vdW-DF2, 29 differences between them of over 0.2 eV (0.87 on average) were 58% off, and 86% had the right sign. So rev-vdW-DF2 missed our pass mark (0.2 eV and 25%, with differences under 50% off and 85% right in sign). RPBE met it. Trends between faces are barely tested. No measured case had a halogen, a precursor or a large ligand, or was on Mo or a silicide.", "A random 162 steps were searched again on PET-MAD alone, about three times as hard and from another seed. In rev-vdW-DF2 its top was over 0.1 eV lower (about 14% of a typical barrier) in 24, and that much higher in 11. Only 10 of the lower ones were converged saddles that lead to the products, and those were at most 0.5 eV lower.", "As a test of the program alone, VASP made r²SCAN+rVV10 single points on the same structures for 1099 steps of smaller fragments without spin. Its barriers differed from our DFT code's by a mean 0.004 eV (0.6% of their mean size), and by at most 0.03."], "outcome": "The top is a saddle that was converged on DFT's forces, with a negative curvature along its mode. DFT relaxations from its two sides gave the structures before and after it. Those could stop at 0.05 eV/Å, so either may be a shelf and no true minimum.", "top_above_the_reactants_eV": {"rev-vdW-DF2": 0.68, "r²SCAN+rVV10": 0.72, "optB88-vdW": 0.68, "RPBE": 0.71, "range": "0.04 eV, 6% of their mean size (0.04 eV without RPBE)"}, "reaction_energy_eV": {"rev-vdW-DF2": -0.57, "r²SCAN+rVV10": -0.68, "optB88-vdW": -0.58, "RPBE": -0.56, "range": "0.12 eV, 20% of their mean size (0.11 eV without RPBE)", "signs": "agree"}, "rates": {"about": "By transition-state theory, at kT/h over the highest in free energy of the top and the two sides, with no tunnelling, diffusion or count of equivalent paths. Where two fragments meet, a constant is per site, and is to be multiplied by both coverages. The adsorbate's atoms vibrate harmonically on a rigid slab, with imaginary modes and those under 50 cm⁻¹ raised to that, which understates the entropy of what is loosely bound.", "°C": [200, 300, 400], "forward": {"rev-vdW-DF2_zero_point_change_to_the_top_eV": -0.18, "rev-vdW-DF2_prefactor_over_the_top_at_300_°C_per_s": "1.1e+13", "log10_rate_constant_per_s": {"rev-vdW-DF2": [7.7, 8.7, 9.4], "r²SCAN+rVV10": [7.3, 8.3, 9.1], "optB88-vdW": [7.7, 8.7, 9.4], "RPBE": [7.3, 8.4, 9.1], "range": [0.4, 0.4, 0.3], "range_without_RPBE": [0.4, 0.4, 0.3]}}, "backward": {"rev-vdW-DF2_zero_point_change_to_the_top_eV": -0.06, "rev-vdW-DF2_prefactor_over_the_top_at_300_°C_per_s": "1.5e+13", "log10_rate_constant_per_s": {"rev-vdW-DF2": [0.4, 2.7, 4.3], "r²SCAN+rVV10": [-1.1, 1.4, 3.2], "optB88-vdW": [0.4, 2.7, 4.3], "RPBE": [0.2, 2.5, 4.1], "range": [1.5, 1.3, 1.1], "range_without_RPBE": [1.5, 1.3, 1.1]}}}, "in_rev-vdW-DF2": {"apart": {"CHOH*": "C to 2 Ir", "HCO*": "C to 1 Ir; O to 1 Ir", "H*": "H to 2 Ir"}, "along_the_path": {"before": {"eV_against_the_top_on_the_structures_mesh": -0.52, "parting_O3–H4_Å": 1.0, "bonded": "C to 1 Ir"}, "top": {"eV_against_the_top_on_the_structures_mesh": 0.0, "parting_O3–H4_Å": 1.43, "bonded": "C to 1 Ir; H to 1 Ir"}, "after": {"eV_against_the_top_on_the_structures_mesh": -0.34, "parting_O3–H4_Å": 2.64, "bonded": "C to 1 Ir; H to 2 Ir"}}, "at_the_top": {"bonds_to_the_slab_Å": {"C1–Ir(s)": [1.97], "H4–Ir(s)": [1.76]}, "own_bonds_Å": {"C1–H2": 1.11, "C1–O3": 1.25}, "bader_charge_e": -0.01, "bader_charges_e": {"C1": 0.69, "H2": 0.09, "O3": -1.03, "H4": 0.24}, "work_function_eV": {"clean": 5.53, "with_it": 5.36}, "d_band_centre_of_the_bonded_atoms_when_clean_eV": -2.06, "largest_move_of_a_slab_atom_Å": 0.13, "wavenumbers_cm-1": "940i 57 184 207 450 558 674 802 969 1216 1521 2851", "structure_Å": "C1 0.00 0.00 1.76; H2 -0.38 -0.47 2.69; O3 0.78 0.96 1.88; H4 1.05 1.29 0.51; Ir(s) -0.62 -0.76 0.05; Ir(s) 0.87 1.07 -1.23"}}, "run_times": ["a search for a fragment's poses with the learned potential PET-MAD (76 atoms): 165 s on 16 vCPUs (AMD EPYC).", "a search for a step's saddles with the learned potential PET-MAD (76 atoms): 641 s on 16 vCPUs (AMD EPYC).", "rev-vdW-DF2 search for a saddle and its ends in our DFT code, with the learned potential PET-MAD choosing the steps, 2 runs (76 atoms): 599 to 1,070 s each on 16 vCPUs (Intel Xeon).", "rev-vdW-DF2 relaxation of a slab in our DFT code (72 atoms): 37 s on 16 vCPUs (AMD EPYC).", "rev-vdW-DF2 single point on a slab in our DFT code, with a search for lower electronic states, 3 runs (72 to 76 atoms): 23 to 881 s each on 16 vCPUs (AMD EPYC, Intel Xeon).", "r²SCAN+rVV10 single point on a slab in our DFT code, with a search for lower electronic states, 2 runs (72 to 76 atoms): 120 to 189 s each on 16 vCPUs (AMD EPYC).", "optB88-vdW single point on a slab in our DFT code, with a search for lower electronic states, 2 runs (72 to 76 atoms): 48 to 60 s each on 16 vCPUs (AMD EPYC).", "RPBE single point on a slab in our DFT code, with a search for lower electronic states, 2 runs (72 to 76 atoms): 37 to 73 s each on 16 vCPUs (AMD EPYC, Intel Xeon).", "searches for saddles and their ends with a learned potential, and not DFT (76 atoms): 39 s on one shared H100.", "rev-vdW-DF2 force constants of an adsorbate by finite differences in our DFT code (76 atoms): 457 s on 16 vCPUs (AMD EPYC)."]}